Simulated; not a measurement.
{"series": "Cr on Zn's site in different crystals", "what_changes": "the host, in order of its band gap", "about": "These values are gathered from the members' own records, and the series may have further members that aren't given here. A pair of members is compared in the methods that have both. The methods disagree on it if two put it in opposite orders, each by more than any stated margin, and it's otherwise too close to tell if one is within that margin. Signs are counted likewise. A percentage is null where the mean size is within the margin. Agreement between methods doesn't show that they're right.", "quantities": [{"quantity": "the acceptor level, at which it turns negative, in eV above the valence-band top", "methods_and_checks": ["Each member is one guest atom in a supercell at one k-point, corrected for the cell's size, and usually by a larger cell in r²SCAN, which in narrow gaps has four. With VASP its structures were searched for in PBEsol and relaxed in r²SCAN, with rVV10 where that is named. The hybrids HSE06 and DD-RSH-CAM, in our DFT code, start mainly from those and from each other's, and r²SCAN's levels are set against HSE06's band edges, so the three aren't independent. Spin–orbit coupling is left out. Where an element has several sites, members may be on different ones. A value that isn't settled is left out, and the members' own records have further doubts. On 104 measured levels r²SCAN was 14% of the gap off on average, which passed our mark. It missed on 3d metals on a site and in Ge. On 105 measured levels HSE06 was 13% of the gap off on average, which passed our mark. It missed on 3d metals on a site, on interstitials and in Ge. On 98 measured levels DD-RSH-CAM was 16% of the gap off on average, which passed our mark. It missed on 3d metals on a site, on interstitials, in Ge, on single acceptors, on interstitial hydrogen and on 3d metals. The tests of the method as it's run here weren't blind: the calculation, and our rules for which values count, were refined after results on those cases had been seen, though nothing was fitted to them. In earlier blind tests against measurement, all three passed our mark on hydrogen and missed it on single donors, and r²SCAN passed it on 3d metals and missed it on single acceptors. A level in the gap is never negative, so the tally of signs says nothing here."], "members": [{"member": "ZnO (P6_3mc)", "note": "None is counted, though there may be one, in each method."}, {"member": "ZnInGaO4 (R3m)", "note": "None is counted, though there may be one, in each method. It has no larger supercell."}, {"member": "ZnTe (F-43m)", "note": "It isn't settled in DD-RSH-CAM.", "r²SCAN+rVV10": 1.26, "HSE06": 1.27}, {"member": "ZnSe (F-43m)", "r²SCAN": 2.03, "HSE06": 2.14, "DD-RSH-CAM": 2.78}, {"member": "MgZn7Se8 (F-43m)", "r²SCAN": 2.09, "HSE06": 2.22, "DD-RSH-CAM": 2.91}, {"member": "MgZn3Se4 (P-43m)", "r²SCAN": 2.21, "HSE06": 2.33, "DD-RSH-CAM": 3.05}, {"member": "Zn4SeS3 (P-43m)", "r²SCAN": 2.34, "HSE06": 2.49, "DD-RSH-CAM": 3.24}, {"member": "MgZnSe2 (P-4m2)", "r²SCAN+rVV10": 2.34, "HSE06": 2.48, "DD-RSH-CAM": 3.28}, {"member": "MgZnO2 (Pmc2_1)", "note": "None was found in HSE06 and DD-RSH-CAM. None is counted, though there may be one, in r²SCAN."}, {"member": "ZnS (F-43m)", "r²SCAN": 2.55, "HSE06": 2.68, "DD-RSH-CAM": 3.46}], "agreement": {"margin": 0.05, "all methods": {"on_each_member's_sign": {"agree": 7, "disagree": 0}, "on_each_pair's_order": {"agree": 15, "disagree": 0, "too_close_to_tell": 1}}, "DD-RSH-CAM against HSE06": {"on_each_member's_sign": {"agree": 6, "disagree": 0}, "on_each_pair's_order": {"agree": 14, "disagree": 0, "too_close_to_tell": 1}, "mean_difference": 0.73, "mean_absolute_difference_as_percent_of_the_mean_size": 30.5, "mean_absolute_difference_in_changes_between_members_as_percent_of_their_mean_size": 30.1}, "r²SCAN against HSE06": {"on_each_member's_sign": {"agree": 5, "disagree": 0}, "on_each_pair's_order": {"agree": 10, "disagree": 0}, "mean_difference": -0.128, "mean_absolute_difference_as_percent_of_the_mean_size": 5.4, "mean_absolute_difference_in_changes_between_members_as_percent_of_their_mean_size": 6.7}, "r²SCAN+rVV10 against HSE06": {"on_each_member's_sign": {"agree": 2, "disagree": 0}, "on_each_pair's_order": {"agree": 1, "disagree": 0}, "mean_difference": -0.075, "mean_absolute_difference_as_percent_of_the_mean_size": 4.0, "mean_absolute_difference_in_changes_between_members_as_percent_of_their_mean_size": 10.7}}}, {"quantity": "formation energy from the elements at 0 K, with the Fermi level in mid-gap, in eV", "methods_and_checks": ["The guest comes from its element at 0 K, and any atom that it replaces returns to its own, so no compound limits their chemical potentials. The Fermi level is in the middle of HSE06's gap, and each method has its own lowest charge there. The elements have r²SCAN's structures and magnetic orders in each method, but for weak moments and moves worth under 0.05 eV, and any change that r²SCAN found in a larger supercell is added in each. Unless it's noted otherwise, the r²SCAN and rev-vdW-DF2 values are VASP's, shifted by our DFT code's difference from it on single points in r²SCAN. The HSE06 value comes from the same code and supercells as its levels, with no dispersion forces. The rev-vdW-DF2 value comes from single points in VASP on r²SCAN's structures and spins, at each charge within 0.5 eV of the lowest in r²SCAN. HSE06's and rev-vdW-DF2's formation energies haven't been checked against measurements."], "members": [{"member": "ZnO (P6_3mc)", "note": "HSE06's value rests on elemental Cr, and a hybrid is poorly suited to a magnetic metal.", "r²SCAN": -1.47, "HSE06": -1.33, "rev-vdW-DF2": -1.33}, {"member": "ZnInGaO4 (R3m)", "note": "HSE06's value rests on elemental Cr, and a hybrid is poorly suited to a magnetic metal. It has no larger supercell.", "r²SCAN": -2.55, "HSE06": -2.33, "rev-vdW-DF2": -2.38}, {"member": "ZnTe (F-43m)", "note": "HSE06's value rests on elemental Cr, and a hybrid is poorly suited to a magnetic metal.", "r²SCAN+rVV10": 1.2, "HSE06": 0.88, "rev-vdW-DF2": 1.7}, {"member": "ZnSe (F-43m)", "note": "HSE06's value rests on elemental Cr, and a hybrid is poorly suited to a magnetic metal.", "r²SCAN": 1.13, "HSE06": 0.76, "rev-vdW-DF2": 1.67}, {"member": "MgZn7Se8 (F-43m)", "note": "HSE06's value rests on elemental Cr, and a hybrid is poorly suited to a magnetic metal.", "r²SCAN": 1.09, "HSE06": 0.7, "rev-vdW-DF2": 1.68}, {"member": "MgZn3Se4 (P-43m)", "note": "HSE06's value rests on elemental Cr, and a hybrid is poorly suited to a magnetic metal.", "r²SCAN": 1.05, "HSE06": 0.65, "rev-vdW-DF2": 1.61}, {"member": "Zn4SeS3 (P-43m)", "note": "HSE06's value rests on elemental Cr, and a hybrid is poorly suited to a magnetic metal.", "r²SCAN": 1.05, "HSE06": 0.65, "rev-vdW-DF2": 1.57}, {"member": "MgZnSe2 (P-4m2)", "note": "HSE06's value rests on elemental Cr, and a hybrid is poorly suited to a magnetic metal.", "r²SCAN+rVV10": 1.15, "HSE06": 0.71, "rev-vdW-DF2": 1.69}, {"member": "MgZnO2 (Pmc2_1)", "note": "The charge in mid-gap is +2 in r²SCAN, +1 in HSE06, +2 in rev-vdW-DF2. HSE06's value rests on elemental Cr, and a hybrid is poorly suited to a magnetic metal.", "r²SCAN": -0.85, "HSE06": -0.96, "rev-vdW-DF2": -0.7}, {"member": "ZnS (F-43m)", "note": "HSE06's value rests on elemental Cr, and a hybrid is poorly suited to a magnetic metal.", "r²SCAN": 1.06, "HSE06": 0.67, "rev-vdW-DF2": 1.57}], "agreement": {"margin": 0.1, "all methods": {"on_each_member's_sign": {"agree": 10, "disagree": 0}, "on_each_pair's_order": {"agree": 26, "disagree": 0, "too_close_to_tell": 19}}, "rev-vdW-DF2 against HSE06": {"on_each_member's_sign": {"agree": 10, "disagree": 0}, "on_each_pair's_order": {"agree": 26, "disagree": 0, "too_close_to_tell": 19}, "mean_difference": 0.668, "mean_absolute_difference_as_percent_of_the_mean_size": 70.3, "mean_absolute_difference_in_changes_between_members_as_percent_of_their_mean_size": 38.3}, "r²SCAN against HSE06": {"on_each_member's_sign": {"agree": 8, "disagree": 0}, "on_each_pair's_order": {"agree": 18, "disagree": 0, "too_close_to_tell": 10}, "mean_difference": 0.213, "mean_absolute_difference_as_percent_of_the_mean_size": 30.1, "mean_absolute_difference_in_changes_between_members_as_percent_of_their_mean_size": 21.5}, "r²SCAN+rVV10 against HSE06": {"on_each_member's_sign": {"agree": 2, "disagree": 0}, "on_each_pair's_order": {"agree": 0, "disagree": 0, "too_close_to_tell": 1}, "mean_difference": 0.38, "mean_absolute_difference_as_percent_of_the_mean_size": 47.8, "mean_absolute_difference_in_changes_between_members_as_percent_of_their_mean_size": 70.6}}}, {"quantity": "the donor level, at which it stops being positive, in eV below the conduction-band bottom", "methods_and_checks": ["Each member is one guest atom in a supercell at one k-point, corrected for the cell's size, and usually by a larger cell in r²SCAN, which in narrow gaps has four. With VASP its structures were searched for in PBEsol and relaxed in r²SCAN, with rVV10 where that is named. The hybrids HSE06 and DD-RSH-CAM, in our DFT code, start mainly from those and from each other's, and r²SCAN's levels are set against HSE06's band edges, so the three aren't independent. Spin–orbit coupling is left out. Where an element has several sites, members may be on different ones. A value that isn't settled is left out, and the members' own records have further doubts. On 104 measured levels r²SCAN was 14% of the gap off on average, which passed our mark. It missed on 3d metals on a site and in Ge. On 105 measured levels HSE06 was 13% of the gap off on average, which passed our mark. It missed on 3d metals on a site, on interstitials and in Ge. On 98 measured levels DD-RSH-CAM was 16% of the gap off on average, which passed our mark. It missed on 3d metals on a site, on interstitials, in Ge, on single acceptors, on interstitial hydrogen and on 3d metals. The tests of the method as it's run here weren't blind: the calculation, and our rules for which values count, were refined after results on those cases had been seen, though nothing was fitted to them. In earlier blind tests against measurement, all three passed our mark on hydrogen and missed it on single donors, and r²SCAN passed it on 3d metals and missed it on single acceptors. A level in the gap is never negative, so the tally of signs says nothing here."], "members": [{"member": "ZnTe (F-43m)", "note": "It isn't settled in DD-RSH-CAM.", "r²SCAN+rVV10": 1.91, "HSE06": 2.25}, {"member": "ZnSe (F-43m)", "r²SCAN": 1.6, "HSE06": 1.93, "DD-RSH-CAM": 2.67}, {"member": "MgZn7Se8 (F-43m)", "r²SCAN": 1.65, "HSE06": 2.02, "DD-RSH-CAM": 2.82}, {"member": "MgZn3Se4 (P-43m)", "r²SCAN": 1.72, "HSE06": 2.05, "DD-RSH-CAM": 2.86}, {"member": "Zn4SeS3 (P-43m)", "r²SCAN": 1.99, "HSE06": 2.3, "DD-RSH-CAM": 2.92}, {"member": "MgZnSe2 (P-4m2)", "r²SCAN+rVV10": 1.86, "HSE06": 2.19, "DD-RSH-CAM": 3.1}, {"member": "MgZnO2 (Pmc2_1)", "r²SCAN": 0.32, "HSE06": 0.55, "DD-RSH-CAM": 1.36}, {"member": "ZnS (F-43m)", "r²SCAN": 2.17, "HSE06": 2.49, "DD-RSH-CAM": 3.1}], "agreement": {"margin": 0.05, "all methods": {"on_each_member's_sign": {"agree": 8, "disagree": 0}, "on_each_pair's_order": {"agree": 17, "disagree": 1, "too_close_to_tell": 4}}, "DD-RSH-CAM against HSE06": {"on_each_member's_sign": {"agree": 7, "disagree": 0}, "on_each_pair's_order": {"agree": 18, "disagree": 1, "too_close_to_tell": 2}, "mean_difference": 0.757, "mean_absolute_difference_as_percent_of_the_mean_size": 39.2, "mean_absolute_difference_in_changes_between_members_as_percent_of_their_mean_size": 20.1}, "r²SCAN against HSE06": {"on_each_member's_sign": {"agree": 6, "disagree": 0}, "on_each_pair's_order": {"agree": 13, "disagree": 0, "too_close_to_tell": 2}, "mean_difference": -0.315, "mean_absolute_difference_as_percent_of_the_mean_size": 16.7, "mean_absolute_difference_in_changes_between_members_as_percent_of_their_mean_size": 7.1}, "r²SCAN+rVV10 against HSE06": {"on_each_member's_sign": {"agree": 2, "disagree": 0}, "on_each_pair's_order": {"agree": 0, "disagree": 0, "too_close_to_tell": 1}, "mean_difference": -0.335, "mean_absolute_difference_as_percent_of_the_mean_size": 15.1, "mean_absolute_difference_in_changes_between_members_as_percent_of_their_mean_size": 16.7}}}]}